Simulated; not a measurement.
{"formula": "La4PtSn", "space_group": "P2_1/m", "property": "plasma frequency and Fermi velocity", "method": {"name": "r²SCAN", "program": "The DFT code and BoltzTraP2 26.3.1", "known_error": "In our tests on 28 metals, its plasma frequencies missed the measured ones by 13% in the median and were mostly too high, most of all in the magnets Fe and FeSn, at 1.7 and 2.6 times the measured."}, "notes": ["BoltzTraP2 interpolated the bands from 1110 irreducible k-points. The sums over the Fermi surface are at 300 K, without spin–orbit coupling. The plasma frequency is Drude's, unscreened. All electrons are taken to have one mean free path λ, which isn't calculated. Correlations that make electrons heavier are left out.", "These are the figures of the magnetic order that is given, and can change much with that order."], "caution": "The crystal's structure or ground state is in some doubt; see the notes after the results.", "structure": {"cell": {"a": 6.595, "b": 7.212, "c": 8.438, "beta": 94.4}, "sites": [["La", "2e", 0.102, 0.25, 0.0681], ["La", "2e", 0.8535, 0.25, 0.6233], ["La", "4f", 0.3964, 0.5045, 0.7744], ["Pt", "2e", 0.6777, 0.25, 0.9441], ["Sn", "2e", 0.2887, 0.25, 0.4435]], "relaxed_in": "r²SCAN", "starting_structure": "a calculated one from the Alexandria database"}, "values": {"plasma_frequency_eV": 1.5, "rms_fermi_velocity_1e5_m_per_s": 1.78, "resistivity_times_mean_free_path_1e-16_ohm_m2": 42.0, "lowest_plasma_frequency_eV": 1.32, "highest_plasma_frequency_eV": 1.6, "resistivity_times_mean_free_path_along_best_axis_1e-16_ohm_m2": 37.1, "resistivity_times_mean_free_path_along_worst_axis_1e-16_ohm_m2": 52.5}, "ground_state": {"method": "r²SCAN", "program": "dft", "energy_above_hull_meV_per_atom": 71, "magnetic_order": "antiferromagnetic"}, "notes_on_the_results": {"notes": ["The plasma frequency is 1.60 eV along b, 1.57 at 22° from the normal to the bc plane and 1.32 at 14° from [10−1], with a root mean square of 1.50. On their own k-mesh, these sums have 0.91 states per eV and atom at the Fermi level.", "The resistivity times λ is 37.1 × 10⁻¹⁶ Ω m² along b, 39.4 at 23° from the normal to the bc plane and 52.5 at 14° from [10−1], with a harmonic mean of 42.0.", "The remaining notes are on the crystal's structure and ground state.", "The crystal's relaxation moved far from the starting structure.", "DFT often gives a metal weak moments that the real one lacks, so this one's may not be real."]}, "run_times": {"this_property": ["r²SCAN single point with band energies, 8 runs (12 atoms, 240 k-points, spin-polarised): from 1.7 min (bands at 63 k-points) to 4.3 min (bands at 320 k-points) on 16 vCPUs (AMD EPYC), summing to 27 min.", "BoltzTraP2, band interpolation and Boltzmann transport, 4 runs (12 atoms, 16 bands): from 3 s (63 irreducible k-points) to 8 s (1,110 irreducible k-points) on 4 vCPUs (AMD EPYC), summing to 19 s.", "Together these used 7.2 vCPU-hours."]}}